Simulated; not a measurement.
{"kind": "a ferroelectric domain wall's energy and its barrier to moving", "material": "ZnS", "phase": "wurtzite (P6₃mc), whose non-polar parent has flat hexagonal layers. That phase is assumed, and needn't be the stable one, nor switch in practice", "condition": "a bulk crystal strained across its polar axis, by −2% in both directions, with c relaxed, as in a film", "wall": "180° wall on (31-40), an IDB* with a kink every 3½ cells, whose step moves those kinks", "method": "Plane-wave PAW DFT at 0 K, with no applied field and no zero-point energy, in our DFT code, whose builds are named with the runs below. The main method is r²SCAN+rVV10, on whose forces the structures were relaxed. The periodic cell has 140 sites and two walls, and is 31 Å long. Its first two vectors are the single domain's, and its third was free, under that domain's own stress, so that the energies are enthalpies. The two domains were joined at a plane and relaxed, from 3 starts. The learned potential PET-MAD then relaxed 15 shaken or shifted copies of one wall, and DFT tried 1 of the other forms that it found. The step is a climbing elastic band of 7 images, on which one wall moves by 0.89 Å to its next like place, everywhere at once. PET-MAD relaxed 4 starting paths, and DFT 2 of them, with steps that the potential proposed. All that was done again in r²SCAN and PBEsol, each from its own relaxed crystal. The values in LDA and HSE06 are single points on the main method's structures, stretched to each one's own lattice, which tend to agree better than separate relaxations would. Our DFT code's energies are on a 3×2×1 k-mesh through Γ, where the relaxations had it shifted, at a cutoff of 360 eV (300 in HSE06). Its search for lower electronic states was on for each of those points, which were closed shells, without spin. A real wall moves far more easily, by small nuclei and with the help of heat.", "numerical_checks": "In a few early wurtzites and PbTiO₃, VASP's wall energies and barriers on the same structures lay within 3% of these. In 19 walls a search three times as wide changed no energy by over 0.1%, and lowered no barrier by over 3.4 mJ/m² (7%). In short cells of 17 wurtzites and PbTiO₃ the RPA's wall energies lay 3 to 14% over r²SCAN's, and its barriers within 9%. In AgI, CuI and CuBr its energies were 25 to 290% higher, and its barriers up to 41%. In nine fluorites its energies lay within 3%, but for the Pbca wall's, which were about 10 mJ/m² (35 to 71%) lower, and its barriers were up to 54% higher. In longer cells GaN's values moved by under 1%, and the energy and barrier of PbTiO₃'s 90° wall by 1.5 and 11%.", "series": ["The 180° wall on (31-40), an IDB* with a kink every 3½ cells, whose step moves those kinks, in bulk ZnS that is strained across its polar axis, changing the biaxial strain"], "lab_check": "No measured barrier or binding energy was found, nor any directly measured wall energy, so those are unchecked. The main method met five of six marks on walls' structure and gap, which were set beforehand. At GaN's (10-10) wall one domain's Ga layers lie 7.5 pm along c from the other's N layers, against a measured 8 ± 1 (7% less), and the wall expands by 4.7 pm, against 0 ± 4, which is the miss (1.7% of the planes' spacing; Labat et al., doi:10.1021/acsnano.5b03857). That plane is lower than (11-20), as is seen. The gap there is unchanged within 0.4%, where luminescence suggests a fall of 0.55% (arXiv:1607.04036). That met its mark only barely, so small changes of a gap shouldn't be trusted. In GaN with 31% Sc, the steps between facing columns are 2% larger for the metals, and 15% smaller for N, than those imaged in a film that its authors modelled at that share (arXiv:2312.08645).", "wall_energy_mJ_per_m2": {"r²SCAN+rVV10": 223.8, "r²SCAN": 202.9, "PBEsol": 203.5, "LDA": 232.8, "HSE06": 181.0}, "barrier_to_one_step_mJ_per_m2": {"r²SCAN+rVV10": 75.0, "r²SCAN": 73.5, "PBEsol": 77.7, "LDA": 84.2, "HSE06": 70.8}, "agreement": "The methods agree on the sign of the wall's energy, and span 22% of the largest value. The methods agree on the sign of the barrier, and span 16% of the largest value.", "frame": "The wall lies in the xy plane, with the domain A above it and B below, and a step moves it upwards, so that B grows. From the non-polar parent, A's cations are shifted against its anions towards +x, and B's towards −x, and at a 90° wall both towards +z as well. A row is a line of atoms along x.", "in_r²SCAN+rVV10": {"single_domain": {"lattice_Å": {"a": 3.715, "c": 6.304}, "tensile_stress_GPa": {"a": -3.4, "c": 0.0}, "change_of_polarisation_as_the_wall_passes_by_Berry_phases_µC_per_cm2": 136.1}, "expansion_across_the_wall_pm": 9, "offset_of_A's_cation_lattice_from_B's_along_x_and_y_pm": [114, -1], "rows_across_the_wall": {"columns": "element, height above the wall (Å), shift along x (Å) from the middle of its three anions in the basal plane and the two along c", "rows": ["Zn -7.3 -0.835", "Zn -7.0 -0.835", "Zn -6.4 -0.835", "Zn -6.1 -0.833", "Zn -5.5 -0.840", "Zn -5.2 -0.832", "Zn -4.6 -0.843", "Zn -4.3 -0.837", "Zn -3.7 -0.842", "Zn -3.4 -0.834", "Zn -2.8 -0.839", "Zn -2.5 -0.827", "Zn -1.9 -0.722", "Zn -1.6 -0.830", "Zn -1.0 -0.727", "Zn -0.7 -0.709", "Zn -0.1 -0.718", "Zn 0.1 0.718", "Zn 0.7 0.709", "Zn 1.0 0.727", "Zn 1.6 0.829", "Zn 1.9 0.723", "Zn 2.5 0.826", "Zn 2.8 0.839", "Zn 3.4 0.834", "Zn 3.7 0.842", "Zn 4.3 0.837", "Zn 4.6 0.843", "Zn 5.2 0.832", "Zn 5.5 0.840", "Zn 6.1 0.833", "Zn 6.4 0.835", "Zn 7.0 0.835", "Zn 7.3 0.835", "Zn 7.9 0.835"]}, "bonds_and_charges": {"about": "An ion's neighbours are the counter-ions within 1.27 times the mean of its three shortest bonds.", "in_a_domain": {"Zn": {"ions_by_number_of_neighbours": {"4": 2}, "shortest_mean_longest_bond_Å": [2.302, 2.306, 2.317], "least_and_most_Bader_charge": [0.97, 0.97]}, "S": {"least_and_most_Bader_charge": [-0.97, -0.97]}}, "within_2.9_Å_of_the_wall": {"Zn": {"ions_by_number_of_neighbours": {"4": 14}, "shortest_mean_longest_bond_Å": [2.266, 2.3, 2.343], "least_and_most_Bader_charge": [0.97, 0.97]}, "S": {"least_and_most_Bader_charge": [-0.98, -0.96]}}, "the_same_at_the_top_of_the_step": {"Zn": {"ions_by_number_of_neighbours": {"3": 1, "4": 12}, "shortest_mean_longest_bond_Å": [2.241, 2.297, 2.394], "least_and_most_Bader_charge": [0.97, 0.98]}, "S": {"least_and_most_Bader_charge": [-1.02, -0.96]}}}, "step": {"wall's_area_in_the_cell_Å2": 84.4, "images'_energies_meV": [0, 109, 316, 396, 294, 396, 317, 111, 0], "share_of_the_step's_dipole_by_formal_charges": [0.0, 0.08, 0.2, 0.31, 0.5, 0.69, 0.8, 0.92, 1.0], "furthest_move": "Zn, by 1.11 Å", "order": "The cell's 2 moving rows go one after another.", "field_that_would_tilt_every_image_below_the_start_to_first_order_MV_per_cm": 25.0}}, "in_r²SCAN": {"lattice_Å": {"a": 3.731, "c": 6.322}, "tensile_stress_GPa": {"a": -3.4, "c": 0.0}, "change_of_polarisation_as_the_wall_passes_by_Berry_phases_µC_per_cm2": 134.4}, "in_PBEsol": {"lattice_Å": {"a": 3.706, "c": 6.287}, "tensile_stress_GPa": {"a": -3.3, "c": 0.0}, "change_of_polarisation_as_the_wall_passes_by_Berry_phases_µC_per_cm2": 136.3}, "band_edges": {"about": "On the k-mesh, with the potentials lined up in the middles of the domains.", "r²SCAN+rVV10": {"gap_of_a_single_domain_eV": 2.773, "gap_of_the_cell_with_walls_eV": 2.822, "shifts_of_its_valence_and_conduction_edges_eV": [0.0, 0.05]}, "HSE06": {"gap_of_a_single_domain_eV": 3.359, "gap_of_the_cell_with_walls_eV": 3.412, "shifts_of_its_valence_and_conduction_edges_eV": [0.0, 0.05]}}, "structure_in_r²SCAN+rVV10": {"about": "The atoms within 5.5 Å of the plane where the domains were joined, in Å.", "cell": [[6.304, 0.0, 0.0], [0.0, 13.396, 0.0], [0.001, 7.711, 31.406]], "atoms": ["Zn -0.493 10.199 -5.234", "S 3.492 10.191 -5.248", "Zn 2.651 -1.145 -4.665", "S 0.338 -1.135 -4.637", "Zn -0.496 6.605 -4.355", "S 3.492 6.588 -4.360", "Zn 2.652 8.646 -3.763", "S 0.338 8.659 -3.738", "Zn -0.492 3.003 -3.459", "S 3.502 2.994 -3.487", "Zn 2.657 5.036 -2.873", "S 0.349 5.055 -2.874", "Zn -0.488 -0.611 -2.544", "S 3.507 -0.631 -2.586", "Zn 2.662 1.421 -2.071", "S 0.321 1.449 -1.993", "Zn -0.490 9.181 -1.643", "S 3.507 9.156 -1.683", "Zn 2.660 11.204 -1.158", "S 0.321 11.236 -1.077", "Zn -0.478 5.625 -0.824", "S 3.483 5.560 -0.805", "Zn 2.668 7.598 -0.241", "S 0.329 7.639 -0.172", "Zn 0.629 1.970 0.242", "S 2.967 1.928 0.174", "Zn 3.775 3.943 0.825", "S -0.186 4.008 0.806", "Zn 0.636 11.760 1.161", "S 2.975 11.728 1.081", "Zn 3.787 0.387 1.645", "S -0.210 0.412 1.685", "Zn 0.635 8.148 2.072", "S 2.976 8.120 1.994", "Zn 3.785 10.179 2.548", "S -0.211 10.199 2.590", "Zn 0.640 4.533 2.873", "S 2.948 4.514 2.874", "Zn 3.789 6.566 3.460", "S -0.205 6.575 3.487", "Zn 0.644 0.922 3.766", "S 2.959 0.909 3.741", "Zn 3.793 2.963 4.355", "S -0.195 2.980 4.359", "Zn 0.645 10.712 4.668", "S 2.959 10.703 4.642", "Zn 3.790 12.764 5.237", "S -0.195 12.773 5.253"]}, "run_times": ["r²SCAN+rVV10 relaxation of the unit cell in our DFT code, with starts or steps proposed by the learned potential PET-MAD, and its Berry phases, 2 runs (4 atoms): 22 to 34 s each on 8 vCPUs (AMD EPYC).", "r²SCAN+rVV10 relaxations and elastic bands of a clean wall in our DFT code, with starts or steps proposed by the learned potential PET-MAD (140 atoms): 1,231 s on 16 vCPUs (AMD EPYC).", "r²SCAN+rVV10 single points in our DFT code, with a search for lower electronic states (140 atoms): 146 s on 16 vCPUs (Intel Xeon).", "LDA relaxation of the unit cell in our DFT code, with starts or steps proposed by the learned potential PET-MAD, and its Berry phases, 2 runs (4 atoms): 22 to 37 s each on 8 vCPUs (AMD EPYC).", "LDA single points in our DFT code, with a search for lower electronic states (140 atoms): 61 s on 16 vCPUs (AMD EPYC).", "HSE06 relaxation of the unit cell in our DFT code, with starts or steps proposed by the learned potential PET-MAD, 2 runs (4 atoms): 25 to 37 s each on 8 vCPUs (AMD EPYC).", "HSE06 single points in our DFT code, with a search for lower electronic states (140 atoms): 37 s on one H200.", "r²SCAN relaxation of the unit cell in our DFT code, with starts or steps proposed by the learned potential PET-MAD, and its Berry phases, 2 runs (4 atoms): 24 s each on 8 vCPUs (AMD EPYC).", "r²SCAN relaxations and elastic bands of a clean wall in our DFT code, with starts or steps proposed by the learned potential PET-MAD (140 atoms): 1,163 s on 16 vCPUs (AMD EPYC).", "r²SCAN single points in our DFT code, with a search for lower electronic states (140 atoms): 73 s on 16 vCPUs (AMD EPYC).", "PBEsol relaxation of the unit cell in our DFT code, with starts or steps proposed by the learned potential PET-MAD, and its Berry phases, 2 runs (4 atoms): 18 to 19 s each on 8 vCPUs (AMD EPYC).", "PBEsol relaxations and elastic bands of a clean wall in our DFT code, with starts or steps proposed by the learned potential PET-MAD (140 atoms): 1,060 s on 16 vCPUs (AMD EPYC).", "PBEsol single points in our DFT code, with a search for lower electronic states (140 atoms): 86 s on 16 vCPUs (AMD EPYC)."]}